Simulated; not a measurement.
{"formula": "BaTaH7", "space_group": "P2_1", "property": "band gap under pressure", "method": {"name": "r²SCAN, from cells of slightly less and more volume with the shape and atoms relaxed, at 0 K", "program": "dft", "known_error": "In our tests of r²SCAN on nine mostly stiff crystals without moments, the gap's dE/d ln V was on average 1.0 eV from the measured one and its dE/dP 7 meV per GPa, though a soft crystal's error per GPa can be many times that."}, "notes": ["The slopes leave out spin–orbit coupling, which can change them.", "The remaining notes are on the crystal's structure and ground state.", "The gap in r²SCAN is typically 20 to 30% too narrow, by our tests."], "caution": "Some of these results are doubtful; see the notes after them.", "values": {"gap_slope_with_pressure_meV_per_GPa": null, "gap_slope_with_log_volume_eV": null, "least_direct_gap_slope_with_log_volume_eV": null, "hydrostatic_bulk_modulus_GPa": 28.8}, "structure": {"cell": {"a": 5.737, "b": 5.157, "c": 7.026, "beta": 111.79}, "sites": [["Ba", "2a", 0.1418, 0, 0.2967], ["Ta", "2a", 0.4089, -0.0136, 0.8743], ["H", "2a", 0.0869, 0.0024, 0.8783], ["H", "2a", 0.1949, 0.8054, 0.6532], ["H", "2a", 0.2508, 0.2135, 0.6581], ["H", "2a", 0.2863, 0.3797, 0.9505], ["H", "2a", 0.3587, 0.7545, 0.0709], ["H", "2a", 0.4341, 0.466, 0.3134], ["H", "2a", 0.4955, 0.6398, 0.8537]], "relaxed_in": "r²SCAN", "starting_structure": "a guess, made by putting other elements into another crystal's structure, and relaxing or resizing it with learned potentials"}, "ground_state": {"method": "r²SCAN", "program": "dft", "energy_above_hull_meV_per_atom": 0, "band_gap_eV": 1.49, "band_gap_with_spin_orbit_eV": 1.46, "magnetic_order": "none"}, "notes_on_the_results": {"notes": ["With 2% less and more volume (steps of 0.02 in ln V), and the shape and atoms relaxed, the pressure changes by +0.74 and −0.41 GPa, which is a bulk modulus of 28.8 GPa. Each 1% of volume changes a by 0.49%, b by 0.44% and c by 0.09%, and the angles too.", "The r²SCAN gap changes by −188 meV when squeezed and by +314 meV when stretched. Those make no single slope. The squeezed side alone gives a dE/d ln V of 9.39 eV and the stretched side 15.68, and neither counts as a result.", "The least direct gap changes by −193 meV when squeezed and by +337 meV when stretched. Those make no single slope. The squeezed side alone gives a dE/d ln V of 9.67 eV and the stretched side 16.87, and neither counts as a result.", "Its elastic constants didn't settle whether the structure is mechanically stable, and these results are for it with its symmetry kept."]}, "run_times": {"this_property": ["r²SCAN relaxation in a fixed cell, 9 runs (18 atoms, 200 k-points): from 14 s (3 steps) to 69 s (6 steps) on 16 vCPUs (Intel Xeon), summing to 4.7 min.", "r²SCAN single point with band energies, 3 runs (18 atoms, 60 k-points, bands at 67 k-points): 7 to 11 s each on 16 vCPUs (Intel Xeon), summing to 26 s.", "Together these used 82 vCPU-minutes."]}}